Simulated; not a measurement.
{"formula": "Ca3GaAl3", "space_group": "C2/m", "property": "optical response and colour of a metal", "method": {"name": "r²SCAN", "program": "dft", "known_error": "In our tests on 21 metals, its reflectance near 633 nm missed the measured one by 4 percentage points in the median, but by 19 to 28 in copper, TiN and AuAl₂, and in an earlier test by 38 in VN."}, "notes": ["The spectrum is that of independent particles, without local fields or spin–orbit coupling. The free electrons' damping isn't calculated, but taken as 0.1 eV. The transitions between bands are smeared by 0.1 eV, and their lifetimes, which would smooth peaks and dips, are left out.", "A reflectance is a flat surface's at normal incidence, and the colour is that of its mirror reflection in daylight. They and ε are means over polarisations. The film is free-standing and has that mean ε, and the sunlight is AM1.5G. The sphere is far smaller than the wavelength, and a value for a range is a mean over photon energy. The dip is the lowest clear local minimum from 390 to 750 nm, and its place is only rough.", "The lowest plasmon is taken as the first energy at which ε₁ rises through zero with an ε₂ under 2, or under 5 if that zero is sharp. The strongest peak of energy loss can lie far higher. Over 8 eV ε₁ often grazes zero, so the plasmon can be many eV wide, and another zero could have counted. Its energy hasn't been tested against measurement."], "structure": {"cell": {"a": 11.086, "b": 4.5, "c": 15.151, "beta": 109.87}, "sites": [["Ca", "4i", 0.0338, 0, 0.3837], ["Ca", "4i", 0.1065, 0, 0.9213], ["Ca", "4i", 0.2485, 0, 0.2309], ["Ga", "4i", 0.2583, 0, 0.6082], ["Al", "4i", 0.362, 0, 0.4638], ["Al", "4i", 0.3993, 0, 0.9233], ["Al", "4i", 0.4552, 0, 0.7663]], "relaxed_in": "r²SCAN", "starting_structure": "a calculated one from the Alexandria database"}, "values": {"unscreened_plasma_energy_of_free_electrons_eV": 2.82, "least_unscreened_plasma_energy_over_polarisations_eV": 2.2, "polarisation_of_plasmon_and_onset": "in the direction in which the crystal conducts best", "lowest_plasmon_eV": 12.1, "interband_onset_eV": null, "reflectance_percent": {"450 nm": 57, "550 nm": 56, "633 nm": 52, "650 nm": 53}, "permittivity_at_633_nm": {"ε1": -0.02, "ε2": 18}, "dip_in_reflectance": {"wavelength_nm": 620, "reflectance_percent": 52}, "interband_ε2": {"0.5 eV": 44, "0.75 eV": 29, "1 eV": 25, "1.25 eV": 28, "1.5 eV": 24, "2 eV": 18, "3 eV": 11, "5 eV": 4.8}, "plasmonic_quality_−ε1/ε2_at_633_nm": 0.0, "colour_CIELAB": {"L*": 79, "a*": -1, "b*": -2, "C*": 2}, "sunlight_absorbed_by_an_opaque_piece_percent": 43, "daylight_through_a_10_nm_film_percent": 24, "width_of_hyperbolic_range_eV": 0.0, "absorption_of_a_small_sphere_in_water_um2_per_um3": {"400 to 700 nm": 17, "700 to 1350 nm": 5.9}, "mean_interband_ε2_from_800_to_2500_nm": 29}, "ground_state": {"method": "r²SCAN", "program": "dft", "energy_above_hull_meV_per_atom": 56, "magnetic_order": "none"}, "notes_on_the_results": {"notes": ["The free electrons' plasma energy is 2.82 eV (3.7 along b, 2.4 at 41° from c and 2.2 at 21° from a). The plasmon is given for light polarised in the direction in which the crystal conducts best. That polarisation's ε₁ first rises through zero at 1.46 eV, but with an ε₂ of 15 that is too damped to count as a plasmon. The lowest zero that is sharp, or has little loss, is the plasmon at 12.10 eV.", "For light polarised in the direction in which the crystal conducts best, the ε₂ of the transitions between bands is already over 1 at 0.3 eV, the lowest energy that is looked at, so no onset is given. A clear window, in which it stays under 1 just above the plasmon, is looked for only where the plasmon lies under 5 eV.", "At 633 nm, by axis, ε is −3.5 + 15i along c, 0.20 + 24i perpendicular to the bc plane and 3.2 + 16i along b. Depending on the polarisation, the reflectance runs from 46 to 57%, a contrast of 10 points by the unrounded values.", "The absorption of a small sphere of it in water has no strong, clear peak between 0.5 and 5 eV, but rises to 104 μm² per μm³ by 5 eV. The sphere's plasmon needs ε₁ near −3.5 and a small ε₂.", "From 0.40 eV to 2.18 eV, ε₁ is negative for one polarisation and positive for another. But to count as hyperbolic it has to be larger in size than ε₂ in both, and no such range is 0.05 eV wide. Within that stretch it comes nearest at 0.77 eV, where ε is −21 + 26i along b and 18 + 22i at 11° from a."]}, "run_times": {"this_property": ["r²SCAN single point with independent-particle optics (14 atoms, 200 k-points, 100-point k-mesh for the optics, 182 bands, k·p interpolation between the k-points): 75 s on 16 vCPUs (Intel Xeon)."]}}